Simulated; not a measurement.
{"formula": "Pd2ZrSn", "space_group": "Fm-3m", "property": "optical response and colour of a metal", "method": {"name": "r²SCAN", "program": "dft", "known_error": "In our tests on 21 metals, its reflectance near 633 nm missed the measured one by 4 percentage points in the median, but by 19 to 28 in copper, TiN and AuAl₂, and in an earlier test by 38 in VN."}, "notes": ["The spectrum is that of independent particles, without local fields or spin–orbit coupling. The free electrons' damping isn't calculated, but taken as 0.1 eV. The transitions between bands are smeared by 0.1 eV, and their lifetimes, which would smooth peaks and dips, are left out.", "A reflectance is a flat surface's at normal incidence, and the colour is that of its mirror reflection in daylight. They and ε are means over polarisations. The film is free-standing and has that mean ε, and the sunlight is AM1.5G. The sphere is far smaller than the wavelength, and a value for a range is a mean over photon energy. The dip is the lowest clear local minimum from 390 to 750 nm, and its place is only rough.", "The lowest plasmon is taken as the first energy at which ε₁ rises through zero with an ε₂ under 2, or under 5 if that zero is sharp. The strongest peak of energy loss can lie far higher. Over 8 eV ε₁ often grazes zero, so the plasmon can be many eV wide, and another zero could have counted. Its energy hasn't been tested against measurement."], "structure": {"cell": {"a": 6.593}, "sites": [["Pd", "8c", 0.25, 0.25, 0.25], ["Zr", "4a", 0, 0, 0], ["Sn", "4b", 0.5, 0.5, 0.5]], "relaxed_in": "r²SCAN", "starting_structure": "a calculated one from the Materials Cloud three-dimensional crystals database, as copied in the data set Massive Atomic Diversity"}, "values": {"unscreened_plasma_energy_of_free_electrons_eV": 4.21, "lowest_plasmon_eV": 14.22, "interband_onset_eV": null, "reflectance_percent": {"450 nm": 42, "550 nm": 42, "633 nm": 44, "650 nm": 44}, "permittivity_at_633_nm": {"ε1": 6.2, "ε2": 15}, "dip_in_reflectance": {"wavelength_nm": 390, "reflectance_percent": 40}, "interband_ε2": {"0.5 eV": 15, "0.75 eV": 13, "1 eV": 17, "1.25 eV": 22, "1.5 eV": 19, "2 eV": 15, "3 eV": 13, "5 eV": 16}, "colour_CIELAB": {"L*": 71, "a*": 2, "b*": 1, "C*": 3}, "sunlight_absorbed_by_an_opaque_piece_percent": 52, "daylight_through_a_10_nm_film_percent": 31, "absorption_of_a_small_sphere_in_water_um2_per_um3": {"400 to 700 nm": 13, "700 to 1350 nm": 6.0}, "mean_interband_ε2_from_800_to_2500_nm": 18}, "ground_state": {"method": "r²SCAN", "program": "dft", "energy_above_hull_meV_per_atom": 47, "magnetic_order": "none"}, "notes_on_the_results": {"notes": ["The mean ε₁ first rises through zero at 0.83 eV, but with an ε₂ of 16 that is too damped to count as a plasmon. The lowest zero that is sharp, or has little loss, is the plasmon at 14.22 eV.", "Up to 8 eV, the mean ε₂ of the transitions between bands has local peaks of 22 at 1.3 eV, 15 at 3.5 eV and 17 at 4.7 eV. It is already over 1 at 0.3 eV, the lowest energy that is looked at, so no onset is given. A clear window, in which it stays under 1 just above the plasmon, is looked for only where the plasmon lies under 5 eV.", "Between 0.5 and 5 eV, a small sphere of it in water absorbs with its most prominent peak at 4.12 eV, where its cross-section for each volume is 30 μm² per μm³ and ε is 2.3 + 12i. The sphere's plasmon needs ε₁ near −3.5 and a small ε₂."]}, "run_times": {"this_property": ["r²SCAN single point with independent-particle optics (4 atoms, 1,024 k-points, 37 empty bands): 74 s on 4 vCPUs (AMD EPYC)."]}}